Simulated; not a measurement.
{"formula": "AgCu3Cr4O12", "space_group": "Im-3", "property": "magnetic ground state among collinear orders", "method": {"name": "r²SCAN+U (U = 3 eV on Cu and 1 eV on Cr)", "program": "dft", "known_error": "On oxides and halides with a U in our tests, it told rightly whether a magnet has a net moment or is an antiferromagnet in 158 of 184, missed measured ordered moments by 0.3 μB on average, and gave an order to 10 of 11 that really have none. Its competing phases and elements may have used any of our builds. Put on one zero, their energies agreed within 0.13 meV per atom in nine of ten, but about one magnetic run in fifty ended in another state."}, "notes": ["The moments are spins alone, and a site's is that within a sphere whose radius is about 0.4 of its atom's shortest bond."], "caution": "Some of these results are doubtful; see the notes after them.", "structure": {"cell": {"a": 7.234}, "sites": [["Ag", "2a", 0, 0, 0], ["Cu", "6b", 0, 0.5, 0.5], ["Cr", "8c", 0.25, 0.25, 0.25], ["O", "24g", 0, 0.1773, 0.3136]], "relaxed_in": "r²SCAN+U (U = 3 eV on Cu and 1 eV on Cr)", "starting_structure": "a calculated one from the Alexandria database"}, "values": {"magnetic_order": "antiferromagnetic", "kind_of_order_is_decided_in_this_method": false, "net_moment_μB_per_formula_unit": 0.0, "site_moments_μB": {"Cr": [2.06, -2.06], "O": [0.12, -0.12, 0.0]}, "list_of_orders": [{"order": "the ground state's order (spins opposed in 1/3 of the Cr–Cr pairs at 3.62 Å)", "energy_meV_per_magnetic_atom": -19.7}, {"order": "spins opposed in half of the Cr–Cr pairs at 3.62 Å", "energy_meV_per_magnetic_atom": -11.3}, {"order": "spins opposed in 2/3 of the Cr–Cr pairs at 3.62 Å", "energy_meV_per_magnetic_atom": -5.2}, {"order": "parallel spins", "energy_meV_per_magnetic_atom": 0}, {"order": "spins opposed in all of the Cr–Cr pairs at 3.62 Å", "energy_meV_per_magnetic_atom": 9.7}]}, "ground_state": {"method": "r²SCAN+U", "program": "dft", "energy_above_hull_meV_per_atom": 82}, "notes_on_the_results": {"notes": ["By their coarse meshes of k-points, the list's energies can be several meV off.", "The magnetic order is undecided, since the states that were compared may fill their orbitals differently. The values are for the one that ends lowest. Spins are opposed in 1/3 of the Cr–Cr pairs at 3.62 Å and in 2/3 at 5.12 Å. The spins form alternating (100) layers, 3.6 Å apart.", "This is the lowest state found from 21 collinear starts. The list's distances and energies, per Cr, are from rougher runs with fewer k-points, on the structure relaxed from parallel spins. With the two compared states relaxed and with the full k-points, this state lies 28 meV per Cr below parallel spins. The list leaves out the state without moments, which lies at +1324.", "This order drops a symmetry axis through the Cr ions, whose partly filled d level can then take a filling of its orbitals that parallel spins may have missed. So its difference from parallel spins may not be a coupling of the spins, and the order is in doubt.", "In its magnetic order, a distortion strains the crystal by up to 0.9%, which is averaged out in the structure that is given.", "The electrons with a U may settle in several states, and this is the lowest that a search found in this cell.", "The crystal comes out as a metal with its U, which suits insulators: a U favours moments, and an order of charges or orbitals that would open a gap can be missed."]}}